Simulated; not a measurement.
{"formula": "PtAgIn4", "space_group": "P4/mmm", "property": "relaxed structure and formation energy", "method": {"name": "r²SCAN", "program": "dft", "known_error": "On alloys and other crystals with few anions or none in our tests, it missed measured formation enthalpies by 0.05 eV per atom and volumes by 1.5% on average. Its competing phases and elements may have used one too. Put on one zero, their energies agreed within 0.13 meV per atom in nine of ten, but about one magnetic run in fifty ended in another state."}, "notes": ["A learned potential took the relaxation's first steps, and DFT finished it. No distortion of lower symmetry was looked for, except any that an order of spins or orbitals brings, so the crystal may be unstable against one.", "The values with spin–orbit coupling rest on a further run, with no atom moved. All the others leave it out.", "The hull is built from a list of measured and predicted phases of these elements, in the same method. Most of those were relaxed by a learned potential and then loosely by DFT, which in a few left the potential's cell as it was.", "In our tests the cohesive energies of 22 transition metals missed by 0.4 eV per atom on average, and a compound carries its elements' errors in proportion.", "The states at the Fermi level are averaged over about 0.1 eV.", "The formation energy is relative to fcc Pt, fcc Ag and tetragonal In.", "Our list of phases has no other structure of this formula, so none was compared."], "values": {"formation_energy_eV_per_atom": -0.328, "energy_above_hull_meV_per_atom": 9, "cohesive_energy_eV_per_atom": 3.35, "band_gap_eV": 0.0, "states_at_fermi_level_per_eV_per_atom": 0.33, "unenhanced_sommerfeld_coefficient_mJ_per_K2_per_mol_of_atoms": 0.78, "density_g_per_cm3": 9.23, "volume_Å3_per_atom": 22.85, "magnetic_order": "none", "formation_energy_with_spin_orbit_eV_per_atom": -0.32, "band_gap_with_spin_orbit_eV": 0.0, "states_at_fermi_level_with_spin_orbit_per_eV_per_atom": 0.33, "dimensions_of_bonding": 3, "is_polar": false, "nearest_neighbours_Å": {"Pt–In": 2.78, "Ag–In": 2.84}, "neighbours": {"Pt": "8 In at 2.78 Å [cube]", "Ag": "8 In at 2.84 Å [cube]", "In": "2 Pt at 2.78 Å, 2 Ag at 2.84 Å and 6 In (1 at 3.14, 4 at 3.25 and 1 at 3.36 Å)"}, "lowest_mixture_of_other_formulas": [{"formula": "AgIn2", "space_group": "Fm-3m", "share_of_atoms": 0.5, "formation_energy_eV_per_atom": -0.066, "structure_is_by_analogy": true}, {"formula": "PtIn2", "space_group": "Fm-3m", "share_of_atoms": 0.5, "formation_energy_eV_per_atom": -0.608, "structure_is_from": "the Materials Project"}], "energy_above_that_mixture_meV_per_atom": 9}, "structure": {"cell": {"a": 4.592, "c": 6.5}, "sites": [["Pt", "1a", 0, 0, 0], ["Ag", "1d", 0.5, 0.5, 0.5], ["In", "4i", 0, 0.5, 0.2418]], "relaxed_in": "r²SCAN", "before_relaxation": {"source": "a calculated one from the Alexandria database", "space_group": "P4/mmm", "cell": {"a": 4.651, "c": 6.527}, "sites": [["Pt", "1a", 0, 0, 0], ["Ag", "1d", 0.5, 0.5, 0.5], ["In", "4i", 0, 0.5, 0.2424]]}}, "notes_on_the_results": {"notes": ["The AgIn₂ in the mixture lies 19 meV per atom below a measured form, which is in space group I4/mcm (COD 1509415).", "The relaxed crystal is itself among the listed phases, one from Alexandria.", "No lower state came from starting with parallel spins."]}, "run_times": {"relaxation_and_ground_state": ["The learned potential PET-MAD, first guess at the structure, which DFT may not use (6 atoms): 10 s on 4 vCPUs (AMD EPYC).", "r²SCAN single point, 5 runs (6 atoms): from 7 s (256 k-points, light settings) to 12 s (256 k-points, spin-polarised, light settings) on 4 vCPUs (AMD EPYC), summing to 50 s.", "r²SCAN relaxation (6 atoms, 256 k-points, 5 steps): 15 s on 4 vCPUs (AMD EPYC).", "r²SCAN relaxation (6 atoms, 640 k-points, 5 steps): 11 s on 16 vCPUs (AMD EPYC).", "r²SCAN single point with band energies (6 atoms, 360 k-points, bands at 157 k-points): 15 s on 4 vCPUs (AMD EPYC).", "r²SCAN single point with density of states (6 atoms, 245 k-points, 1,960-point k-mesh for the density of states): 12 s on 4 vCPUs (AMD EPYC).", "r²SCAN+SOC single point with density of states (6 atoms, 245 k-points, 1,960-point k-mesh for the density of states): 19 s on 16 vCPUs (AMD EPYC).", "Together these used 15 vCPU-minutes."]}}